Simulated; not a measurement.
{"material": "amorphous SiO₂/largely crystalline HfO₂ with an oxide layer of 75% Ta and 25% Ba", "family": "dipole layers between amorphous silica and largely crystalline hafnia", "design": {"dopant": "Ta", "codopant": "Ba", "share": 25}, "added_cations_1e14_per_cm2": {"Ba": 1.81, "Ta": 5.44}, "method": "Learned potentials made this structure. NEP89 quenched the two films, and PET-MAD relaxed them, and then, with every mass set to 25 u, melted the middle of the stack at 5000 K, held it at 3200 K for 4.5 ps, cooled it to 1400 K in 9 ps and then to 100 K, and relaxed it. r²SCAN at 500 eV (PAW, Γ point, dipole correction) then relaxed it for up to 12 steps, towards 0.12 eV/Å. Atoms tagged 0 stayed where the potentials put them, and those tagged 2 moved as one body. The undoped stacks' and crystalline oxides' values were calculated beforehand in the DFT code, with the same PAW files. A threshold shift is the vacuum step of a blank, which is the same stack with a layer of HfO₂, less this stack's.", "check_against_measurements": "This method missed its check: for six elements, differences between mean shifts were 0.32 V off, where 0.25 was allowed and predicting no change gives 0.44. That supports a large change's direction, and not its size. The other quantities are unchecked. No measured shift was compared for Ba.", "limits": "There is no silicon channel, gate metal or fixed charge, and the layer was put at the interface by hand. The potentials have no explicit long-range electrostatics. PET-MAD's energies favour large dipoles more than r²SCAN's do, so it probably exaggerates differences between layers. The slab's free faces can set its gap. The melt's height is fixed by an assumed volume for each oxide, which the added thickness mostly repeats.", "note": "This is one small glass. Its step scatters from glass to glass by 0.6 to 1.2 V, depending on the layer, so only the mean of many is a prediction. A state's shares are as the DFT code divides it among the atoms, and another division would give other shares.", "zero_of_the_shifts": "The blank only adds HfO₂ to HfO₂, which should shift nothing, yet its vacuum step lies 0.26 ± 0.05 V from that of the stack with no layer, for an unknown cause. So the zero of these shifts is unsure by about that much, and those from the blank were mostly more negative than the measured ones.", "threshold_shift_of_all_cells_V": {"mean": -0.51, "standard_error": 0.082, "cells": 127, "mean_from_the_stack_with_no_layer": -0.246}, "r2SCAN": {"vacuum_step_hafnia_less_silica_eV": -0.955, "slab_gap_eV": 4.189, "highest_filled_state_shares": {"O": 0.96, "Si": 0.0, "Hf": 0.01, "Ta": 0.02, "Ba": 0.01}, "lowest_empty_state_shares": {"O": 0.35, "Si": 0.01, "Hf": 0.02, "Ta": 0.61, "Ba": 0.0}, "threshold_shift_V": -0.907, "largest_force_left_eV_per_angstrom": 0.074, "dopants": {"Ba": {"effective_coordination_number": 5.43, "oxygen_bond_angstrom": 2.747, "share_of_its_oxygens_on_Si": 0.08, "share_of_its_oxygens_on_Hf": 0.75}, "Ta": {"effective_coordination_number": 4.94, "oxygen_bond_angstrom": 1.942, "share_of_its_oxygens_on_Si": 0.12, "share_of_its_oxygens_on_Hf": 0.54}}, "Si_O_Si_bridges": 46, "oxygens_on_one_Si": 4, "O_O_bonds": 0}, "structure_from_the_learned_potentials": {"cell_angstrom": [10.5, 10.5, 30.0], "elements": "O O O O Si O Si O O O O O Si O O Si Si Si O Si Si O O O Si O Si O O Si O O O Si O O O O O Si Si O O Si O O O O O Si Si O O O O O O Si Si O Si O O O Si Si O O Si O O Si O Hf Hf O O O O O O O O O O O O Hf O O Hf Hf O O O Hf Hf O O Hf O Hf Hf O Hf Hf Hf Hf O O Hf O Hf O O O O O O O O O O Hf O O O O Hf Hf Hf Hf O O O O Hf O Hf O O Hf O O Ta Ta O O Ta O O Ta O O O O O O Ta O Ta O O Ba Ba O O O O", "tags": "0100111100100001010001101111000100100000111011001000101111110001101011012121122222111221122212221112111211211122221211112111212221121222222121111111111111111111111111111", "positions_angstrom": [[7.958, 3.794, 7.787], [6.039, 8.477, 10.224], [5.118, 6.359, 5.487], [9.864, 5.05, 6.236], [2.886, 9.737, 9.665], [0.787, 2.857, 9.908], [3.405, 4.474, 11.159], [6.396, 9.985, 12.284], [9.252, 0.925, 7.938], [0.346, 1.408, 5.805], [4.858, 4.01, 11.741], [6.62, 9.999, 7.801], [1.799, 3.466, 8.749], [5.679, 4.941, 7.575], [5.818, 0.955, 5.628], [0.131, 7.496, 12.204], [1.825, 1.175, 6.483], [5.982, 8.458, 11.871], [1.164, 7.209, 6.694], [4.845, 2.131, 6.178], [5.746, 4.946, 5.943], [6.49, 3.583, 9.837], [6.797, 2.158, 12.024], [1.703, 10.051, 6.488], [0.987, 1.4, 10.627], [4.558, 7.912, 12.516], [8.049, 6.235, 11.864], [7.395, 4.763, 12.032], [5.318, 7.782, 7.816], [0.31, 5.913, 7.268], [3.46, 8.271, 6.142], [2.364, 3.973, 12.291], [8.858, 8.914, 8.967], [5.643, 9.071, 8.75], [2.837, 8.81, 10.964], [2.117, 8.838, 8.567], [7.311, 4.863, 5.478], [4.976, 3.59, 5.426], [1.847, 2.175, 7.771], [2.095, 8.552, 6.968], [9.377, 7.474, 9.533], [9.92, 8.802, 12.812], [7.851, 0.483, 10.318], [9.296, 1.217, 6.308], [9.54, 6.303, 12.583], [3.118, 3.894, 9.641], [4.357, 10.012, 9.068], [9.771, 6.56, 8.293], [8.234, 6.617, 10.3], [6.4, 3.652, 8.259], [5.002, 7.804, 6.216], [8.697, 2.614, 5.732], [0.117, 7.632, 10.583], [8.28, 0.032, 5.759], [10.35, 0.317, 10.216], [8.664, 0.59, 13.022], [3.34, 6.102, 11.063], [9.051, 0.031, 9.295], [7.451, 0.675, 11.888], [1.693, 7.31, 12.702], [6.719, 10.214, 6.163], [3.318, 1.574, 5.905], [5.481, 2.404, 7.688], [1.098, 1.602, 12.226], [9.513, 9.926, 13.894], [8.514, 4.124, 6.29], [2.343, 0.694, 10.061], [6.064, 8.851, 5.539], [6.395, 3.617, 11.434], [7.08, 7.399, 12.466], [1.253, 4.799, 8.0], [3.11, 7.503, 11.84], [6.278, 2.488, 22.75], [8.602, 9.398, 20.493], [7.743, 2.485, 24.143], [8.714, 1.522, 16.073], [7.224, 2.488, 18.868], [1.025, 5.988, 22.753], [1.025, 9.492, 22.75], [1.028, 2.491, 22.76], [9.001, 9.501, 22.552], [3.789, 7.742, 24.509], [4.752, 2.384, 19.1], [0.698, 0.912, 17.285], [4.693, 5.943, 18.877], [6.595, 4.233, 24.572], [3.752, 9.502, 22.553], [1.296, 9.684, 16.43], [3.878, 0.945, 16.677], [3.787, 4.24, 24.52], [5.165, 7.736, 23.043], [7.748, 5.985, 24.142], [7.656, 0.761, 20.691], [1.35, 7.74, 24.562], [9.003, 2.489, 22.56], [5.159, 0.738, 23.042], [5.962, 4.142, 19.083], [3.17, 3.753, 14.972], [9.974, 6.056, 18.887], [10.409, 0.741, 23.045], [6.077, 2.009, 14.885], [6.074, 7.64, 19.145], [3.471, 9.503, 20.408], [6.6, 7.736, 24.568], [3.424, 6.039, 20.433], [6.167, 0.765, 19.277], [7.748, 9.489, 24.139], [3.401, 2.503, 20.51], [4.886, 0.627, 20.929], [2.312, 0.654, 20.678], [2.497, 5.988, 24.139], [6.275, 9.487, 22.753], [2.496, 2.489, 24.147], [9.035, 4.24, 24.516], [10.083, 4.227, 20.848], [1.343, 0.738, 24.571], [8.958, 4.242, 16.29], [7.513, 4.246, 20.59], [2.304, 7.831, 20.58], [4.862, 4.258, 20.858], [9.034, 0.737, 24.517], [10.088, 7.716, 20.888], [2.346, 4.318, 20.64], [8.646, 5.934, 20.422], [6.592, 0.738, 24.568], [1.962, 9.632, 18.721], [3.785, 0.741, 24.516], [1.347, 4.242, 24.574], [10.412, 7.741, 23.04], [8.683, 2.558, 20.367], [0.753, 7.784, 19.166], [10.411, 4.237, 23.048], [7.545, 7.611, 20.693], [9.002, 5.991, 22.556], [9.039, 7.742, 24.509], [3.755, 5.986, 22.556], [2.496, 9.492, 24.137], [3.752, 2.493, 22.561], [5.16, 4.234, 23.047], [2.015, 6.091, 18.833], [6.276, 5.984, 22.757], [0.87, 4.34, 19.166], [4.845, 7.772, 20.822], [5.699, 7.909, 17.089], [0.864, 0.761, 19.253], [4.418, 2.478, 15.72], [0.371, 10.177, 14.733], [3.294, 1.438, 14.117], [7.217, 0.583, 15.519], [9.902, 2.644, 18.683], [7.236, 5.966, 18.724], [10.123, 2.91, 16.56], [7.181, 9.39, 19.053], [1.854, 2.447, 19.148], [5.059, 3.768, 16.948], [0.561, 2.725, 14.845], [5.674, 9.796, 15.062], [4.674, 9.607, 18.765], [4.769, 9.538, 16.642], [3.099, 8.801, 16.131], [2.0, 2.616, 13.635], [10.032, 9.604, 19.125], [10.211, 0.994, 20.821], [3.273, 5.875, 16.511], [8.617, 6.726, 16.518], [8.352, 9.513, 14.978], [6.413, 0.396, 17.183], [1.047, 4.088, 17.164], [0.446, 8.039, 17.057]]}, "structure_after_r2SCAN": {"cell_angstrom": [10.5, 10.5, 30.0], "elements": "O O O O Si O Si O O O O O Si O O Si Si Si O Si Si O O O Si O Si O O Si O O O Si O O O O O Si Si O O Si O O O O O Si Si O O O O O O Si Si O Si O O O Si Si O O Si O O Si O Hf Hf O O O O O O O O O O O O Hf O O Hf Hf O O O Hf Hf O O Hf O Hf Hf O Hf Hf Hf Hf O O Hf O Hf O O O O O O O O O O Hf O O O O Hf Hf Hf Hf O O O O Hf O Hf O O Hf O O Ta Ta O O Ta O O Ta O O O O O O Ta O Ta O O Ba Ba O O O O", "tags": "0100111100100001010001101111000100100000111011001000101111110001101011012121122222111221122212221112111211211122221211112111212221121222222121111111111111111111111111111", "positions_angstrom": [[7.958, 3.794, 7.787], [6.04, 8.444, 10.199], [5.118, 6.359, 5.487], [9.864, 5.05, 6.236], [2.87, 9.77, 9.65], [0.748, 2.869, 9.862], [3.357, 4.562, 11.09], [6.333, 10.018, 12.185], [9.252, 0.925, 7.938], [0.346, 1.408, 5.805], [4.793, 4.112, 11.72], [6.62, 9.999, 7.801], [1.799, 3.466, 8.749], [5.679, 4.941, 7.575], [5.818, 0.955, 5.628], [0.078, 7.532, 12.208], [1.825, 1.175, 6.483], [5.947, 8.472, 11.836], [1.164, 7.209, 6.694], [4.845, 2.131, 6.178], [5.746, 4.946, 5.943], [6.456, 3.653, 9.832], [6.668, 2.179, 11.937], [1.703, 10.051, 6.488], [0.938, 1.412, 10.58], [4.518, 7.933, 12.464], [8.018, 6.247, 11.854], [7.344, 4.786, 12.038], [5.318, 7.782, 7.816], [0.31, 5.913, 7.268], [3.46, 8.271, 6.142], [2.23, 4.097, 12.139], [8.858, 8.914, 8.967], [5.643, 9.071, 8.75], [2.773, 8.89, 10.976], [2.117, 8.838, 8.567], [7.311, 4.863, 5.478], [4.976, 3.59, 5.426], [1.847, 2.175, 7.771], [2.095, 8.552, 6.968], [9.364, 7.473, 9.53], [9.826, 8.81, 12.829], [7.763, 0.52, 10.192], [9.296, 1.217, 6.308], [9.506, 6.315, 12.572], [3.128, 3.908, 9.599], [4.357, 10.012, 9.068], [9.771, 6.56, 8.293], [8.214, 6.621, 10.291], [6.4, 3.652, 8.259], [5.002, 7.804, 6.216], [8.697, 2.614, 5.732], [0.089, 7.658, 10.588], [8.28, 0.032, 5.759], [10.302, 0.317, 10.21], [8.612, 0.669, 12.792], [3.286, 6.188, 10.962], [9.02, 0.029, 9.273], [7.35, 0.721, 11.749], [1.652, 7.346, 12.687], [6.719, 10.214, 6.163], [3.318, 1.574, 5.905], [5.481, 2.404, 7.688], [1.016, 1.648, 12.161], [9.358, 10.052, 13.769], [8.514, 4.124, 6.29], [2.303, 0.725, 10.006], [6.064, 8.851, 5.539], [6.321, 3.672, 11.422], [7.044, 7.418, 12.449], [1.253, 4.799, 8.0], [3.057, 7.556, 11.8], [5.817, 2.805, 22.505], [8.207, 9.717, 20.246], [7.282, 2.803, 23.898], [8.464, 1.76, 15.822], [6.829, 2.787, 18.618], [0.564, 6.306, 22.508], [0.564, 9.81, 22.505], [0.567, 2.808, 22.515], [8.54, 9.818, 22.307], [3.328, 8.059, 24.264], [4.354, 2.699, 18.871], [0.378, 1.224, 17.073], [4.297, 6.257, 18.644], [6.134, 4.551, 24.327], [3.291, 9.82, 22.308], [1.05, 9.959, 16.306], [3.649, 1.21, 16.523], [3.326, 4.557, 24.274], [4.704, 8.054, 22.798], [7.286, 6.302, 23.896], [7.229, 1.077, 20.451], [0.889, 8.058, 24.317], [8.542, 2.806, 22.316], [4.698, 1.056, 22.797], [5.567, 4.452, 18.846], [2.942, 3.976, 14.806], [9.578, 6.364, 18.645], [9.948, 1.058, 22.8], [5.868, 2.275, 14.704], [5.686, 7.944, 18.938], [3.07, 9.804, 20.157], [6.139, 8.053, 24.323], [3.012, 6.345, 20.198], [5.766, 1.075, 19.039], [7.287, 9.807, 23.894], [2.992, 2.817, 20.269], [4.454, 0.93, 20.671], [1.889, 0.948, 20.442], [2.036, 6.306, 23.894], [5.814, 9.805, 22.508], [2.035, 2.807, 23.902], [8.574, 4.557, 24.271], [9.65, 4.539, 20.606], [0.882, 1.055, 24.326], [8.668, 4.492, 15.947], [7.088, 4.55, 20.353], [1.883, 8.146, 20.354], [4.424, 4.572, 20.615], [8.573, 1.055, 24.272], [9.654, 8.03, 20.639], [1.918, 4.633, 20.419], [8.23, 6.239, 20.177], [6.131, 1.056, 24.323], [1.594, 9.931, 18.487], [3.324, 1.058, 24.27], [0.886, 4.559, 24.329], [9.951, 8.058, 22.795], [8.264, 2.867, 20.117], [0.354, 8.075, 18.944], [9.95, 4.555, 22.803], [7.128, 7.916, 20.467], [8.541, 6.308, 22.311], [8.578, 8.059, 24.264], [3.294, 6.303, 22.311], [2.035, 9.81, 23.892], [3.291, 2.81, 22.316], [4.698, 4.552, 22.802], [1.615, 6.394, 18.618], [5.815, 6.301, 22.512], [0.464, 4.646, 18.948], [4.419, 8.085, 20.59], [5.424, 8.175, 16.856], [0.469, 1.07, 19.034], [4.212, 2.722, 15.556], [0.182, 10.427, 14.585], [3.138, 1.645, 14.002], [6.973, 0.808, 15.313], [9.512, 2.961, 18.432], [6.851, 6.266, 18.493], [9.832, 3.185, 16.321], [6.789, 9.692, 18.844], [1.458, 2.762, 18.931], [4.818, 4.065, 16.754], [0.334, 2.945, 14.661], [5.421, 10.048, 14.822], [4.307, 9.858, 18.512], [4.505, 9.783, 16.401], [2.827, 9.061, 15.911], [1.821, 2.793, 13.515], [9.651, 9.916, 18.876], [9.771, 1.301, 20.573], [2.884, 6.118, 16.322], [8.262, 6.971, 16.279], [8.133, 9.712, 14.804], [6.162, 0.641, 16.962], [0.715, 4.397, 16.95], [0.136, 8.32, 16.837]]}, "run_times": ["melt and quench of 2 cells with the learned potential PET-MAD, 64 runs (169 atoms): 2,035 to 5,130 s each on 4 vCPUs (AMD EPYC, Intel Xeon).", "r²SCAN relaxation, 128 runs (169 atoms): 124 to 1,449 s each on 16 vCPUs (AMD EPYC, Intel Xeon).", "HSE06 single point, 4 runs (169 atoms): 440 to 736 s each on 16 vCPUs (AMD EPYC, Intel Xeon)."]}